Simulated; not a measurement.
{"material": "amorphous SiO₂/largely crystalline HfO₂ with an oxide layer of 50% Ac and 50% Ce, at 3.6×10¹⁴ cations/cm²", "family": "thinner and thicker dipole layers between amorphous silica and largely crystalline hafnia", "design": {"dopant": "Ce", "codopant": "Ac", "share": 50, "cations": 4}, "added_cations_1e14_per_cm2": {"Ac": 1.81, "Ce": 1.81}, "method": "Learned potentials made this structure. NEP89 quenched the two films, and PET-MAD relaxed them, and then, with every mass set to 25 u, melted the middle of the stack at 5000 K, held it at 3200 K for 4.5 ps, cooled it to 1400 K in 9 ps and then to 100 K, and relaxed it. r²SCAN at 500 eV (PAW, Γ point, dipole correction) then relaxed it for up to 12 steps, towards 0.12 eV/Å. Atoms tagged 0 stayed where the potentials put them, and those tagged 2 moved as one body. The undoped stacks' and crystalline oxides' values were calculated beforehand in the DFT code, with the same PAW files. A threshold shift is the vacuum step of a blank, which is the same stack with a layer of HfO₂, less this stack's. The blank's layer has as many cations as this one. What HSE06 adds to the blank is taken from a blank with eight. No cell was tested for whether bonds still join the silica to the hafnia.", "check_against_measurements": "At this dose the method failed its check. With La, Al and Y, mean shifts from the blank were 0.165 V off, where predicting no shift gives 0.166, though the three came out in the measured order. From the stack with no layer, which wasn't the check's zero, they were 0.05 V off. The measured values were interpolated or scaled from other doses, and the other elements and quantities are unchecked at this one. No measured shift was compared for Ac. No measured shift was compared for Ce.", "limits": "There is no silicon channel, gate metal or fixed charge, and the layer was put at the interface by hand. The potentials have no explicit long-range electrostatics. PET-MAD's energies favour large dipoles more than r²SCAN's do, so it probably exaggerates differences between layers. The slab's free faces can set its gap. The melt's height is fixed by an assumed volume for each oxide, which the added thickness mostly repeats.", "note": "This is one small glass. Its step scatters from glass to glass by 0.6 to 1.2 V, depending on the layer, so only the mean of many is a prediction. A state's shares are as the DFT code divides it among the atoms, and another division would give other shares.", "zero_of_the_shifts": "The blank only adds HfO₂ to HfO₂, which should shift nothing, yet its vacuum step lies 0.21 ± 0.05 V from that of the stack with no layer, for an unknown cause. So the zero of these shifts is unsure by about that much, and those from the blank were mostly more negative than the measured ones.", "threshold_shift_of_all_cells_V": {"mean": -0.385, "standard_error": 0.079, "cells": 124, "mean_from_the_stack_with_no_layer": -0.179}, "r2SCAN": {"vacuum_step_hafnia_less_silica_eV": -0.995, "slab_gap_eV": 1.805, "highest_filled_state_shares": {"Si": 0.0, "O": 0.95, "Hf": 0.04, "Ce": 0.0, "Ac": 0.0}, "lowest_empty_state_shares": {"Si": 0.0, "O": 0.04, "Hf": 0.0, "Ce": 0.95, "Ac": 0.0}, "threshold_shift_V": 0.393, "largest_force_left_eV_per_angstrom": 0.423, "dopants": {"Ac": {"effective_coordination_number": 5.81, "oxygen_bond_angstrom": 2.558, "share_of_its_oxygens_on_Si": 0.5, "share_of_its_oxygens_on_Hf": 0.57}, "Ce": {"effective_coordination_number": 4.95, "oxygen_bond_angstrom": 2.241, "share_of_its_oxygens_on_Si": 0.42, "share_of_its_oxygens_on_Hf": 0.58}}, "Si_O_Si_bridges": 42, "oxygens_on_one_Si": 12, "O_O_bonds": 0}, "structure_from_the_learned_potentials": {"cell_angstrom": [10.5, 10.5, 28.0], "elements": "Si Si O O O O O Si O O Si O O O Si O O O Si O O Si Si O O O O Si O O O O Si O Si O Si O Si O O O O O Si O Si Si Si O O Si Si O O O O O O Si O O O O O Si O Si Si O Si O O O O Hf O Hf Hf Hf O O O O O O Hf Hf Hf O O O Hf Hf Hf O O O O O Hf O O O O Hf Hf O O Hf O Hf O O O Hf Hf O O O Hf Hf O O Hf O Hf Hf O Hf O Hf O O O O O O O O O O O O O O O O Ce Ce Ac O Ac O O", "tags": "00011101010000001100100100011011000111101101111110000000010110110001011022212212211211211212211211212222111122221212121212111122212211111111222211111111111", "positions_angstrom": [[7.484, 8.54, 6.11], [7.099, 0.85, 6.099], [1.597, 6.34, 5.768], [5.589, 0.268, 11.845], [5.414, 5.32, 11.982], [8.411, 10.493, 11.614], [4.735, 9.194, 8.777], [1.7, 9.56, 11.397], [6.748, 2.186, 5.233], [9.609, 2.236, 11.054], [2.865, 2.581, 6.236], [6.34, 3.605, 7.343], [8.898, 7.745, 6.157], [1.711, 3.65, 5.799], [1.023, 4.974, 6.41], [5.766, 0.5, 6.999], [5.39, 6.256, 14.324], [10.388, 6.347, 12.87], [5.43, 6.338, 5.874], [4.28, 2.982, 5.595], [5.714, 2.819, 11.368], [6.027, 9.98, 8.249], [9.657, 0.68, 7.929], [2.448, 6.807, 12.774], [5.428, 6.012, 7.489], [2.886, 7.628, 7.725], [1.308, 4.886, 8.012], [6.396, 5.428, 13.33], [1.267, 6.252, 10.399], [9.919, 5.189, 6.218], [6.716, 0.166, 9.542], [8.515, 10.074, 16.566], [6.574, 5.019, 8.126], [10.076, 2.051, 8.724], [5.82, 3.424, 5.802], [1.557, 3.055, 10.064], [6.874, 10.104, 11.058], [3.948, 1.832, 13.149], [9.822, 10.479, 15.57], [6.456, 7.503, 5.444], [3.679, 1.576, 10.376], [9.93, 4.589, 9.698], [7.07, 8.876, 7.659], [0.564, 8.396, 11.682], [5.369, 4.27, 10.742], [6.494, 4.785, 9.701], [1.099, 6.837, 11.914], [4.658, 1.622, 11.712], [9.673, 0.614, 10.748], [3.097, 2.569, 7.835], [2.08, 8.963, 5.639], [1.762, 10.338, 6.469], [2.645, 7.499, 6.12], [8.332, 1.097, 7.119], [2.472, 10.2, 7.913], [7.482, 9.965, 5.299], [10.321, 6.966, 8.169], [2.539, 8.896, 10.133], [4.007, 6.961, 5.431], [0.46, 5.74, 9.113], [2.758, 9.763, 12.547], [2.395, 1.121, 5.715], [9.459, 10.313, 9.296], [3.966, 4.115, 9.914], [0.201, 0.15, 6.799], [9.241, 6.435, 7.047], [7.943, 5.784, 7.739], [10.442, 3.059, 9.906], [3.154, 8.936, 8.647], [0.715, 0.314, 11.137], [3.051, 2.816, 9.473], [5.884, 4.93, 5.146], [5.632, 4.134, 20.837], [5.634, 7.635, 20.83], [8.16, 0.641, 21.031], [7.89, 2.908, 15.208], [8.157, 7.639, 21.028], [4.376, 0.634, 22.414], [8.115, 0.384, 18.513], [9.625, 4.137, 22.426], [2.906, 7.631, 21.021], [1.729, 9.47, 19.085], [7.483, 3.55, 17.151], [0.385, 0.647, 20.833], [6.842, 2.095, 19.259], [1.094, 7.927, 17.111], [4.377, 4.132, 22.42], [6.632, 9.659, 15.793], [0.1, 7.599, 18.76], [5.666, 2.386, 22.794], [9.381, 4.237, 15.636], [0.381, 4.135, 20.843], [9.626, 7.638, 22.415], [5.683, 7.778, 18.744], [9.504, 4.152, 17.582], [3.226, 2.38, 22.849], [9.675, 9.612, 18.874], [0.906, 3.876, 17.28], [0.417, 9.389, 22.777], [1.815, 2.236, 19.191], [1.794, 9.385, 21.31], [0.383, 7.633, 20.833], [2.91, 0.638, 21.024], [3.227, 9.382, 22.835], [3.867, 7.221, 17.951], [0.653, 0.731, 18.582], [6.1, 4.013, 18.597], [6.324, 0.438, 17.436], [8.476, 5.893, 22.848], [9.629, 0.638, 22.418], [5.636, 0.645, 20.835], [1.79, 2.385, 21.323], [10.068, 9.214, 14.555], [5.665, 9.386, 22.782], [9.495, 6.084, 18.101], [7.042, 5.887, 21.32], [4.953, 0.879, 18.768], [8.157, 4.138, 21.04], [6.888, 4.018, 13.912], [3.227, 5.887, 22.846], [2.898, 8.986, 17.392], [7.044, 9.389, 21.318], [0.596, 0.276, 16.575], [6.094, 7.993, 16.726], [4.359, 1.119, 14.989], [4.406, 2.799, 18.589], [4.374, 7.632, 22.41], [1.789, 5.882, 21.322], [8.478, 9.388, 22.846], [4.382, 6.4, 16.073], [0.416, 5.889, 22.794], [7.042, 2.388, 21.325], [1.59, 6.02, 19.204], [3.591, 0.479, 16.843], [7.0, 9.29, 19.264], [4.904, 9.834, 14.643], [6.639, 5.932, 19.181], [4.962, 4.911, 17.294], [6.213, 1.585, 15.192], [9.48, 1.915, 18.325], [8.478, 2.387, 22.854], [5.665, 5.886, 22.786], [0.418, 2.384, 22.797], [2.906, 4.134, 21.037], [4.372, 9.447, 18.834], [3.186, 7.99, 15.53], [7.644, 6.38, 13.001], [6.778, 8.548, 11.382], [2.616, 4.321, 18.23], [8.739, 8.168, 12.868], [1.038, 6.595, 15.108], [7.343, 8.965, 14.111], [4.515, 8.233, 12.812], [9.171, 1.356, 14.925], [2.77, 5.278, 15.942]]}, "structure_after_r2SCAN": {"cell_angstrom": [10.5, 10.5, 28.0], "elements": "Si Si O O O O O Si O O Si O O O Si O O O Si O O Si Si O O O O Si O O O O Si O Si O Si O Si O O O O O Si O Si Si Si O O Si Si O O O O O O Si O O O O O Si O Si Si O Si O O O O Hf O Hf Hf Hf O O O O O O Hf Hf Hf O O O Hf Hf Hf O O O O O Hf O O O O Hf Hf O O Hf O Hf O O O Hf Hf O O O Hf Hf O O Hf O Hf Hf O Hf O Hf O O O O O O O O O O O O O O O O Ce Ce Ac O Ac O O", "tags": "00011101010000001100100100011011000111101101111110000000010110110001011022212212211211211212211211212222111122221212121212111122212211111111222211111111111", "positions_angstrom": [[7.484, 8.54, 6.11], [7.099, 0.85, 6.099], [1.597, 6.34, 5.768], [5.552, 0.157, 11.787], [5.341, 5.156, 11.92], [8.378, 10.459, 11.603], [4.735, 9.194, 8.777], [1.707, 9.454, 11.442], [6.748, 2.186, 5.233], [9.635, 2.187, 11.069], [2.865, 2.581, 6.236], [6.34, 3.605, 7.343], [8.898, 7.745, 6.157], [1.711, 3.65, 5.799], [1.023, 4.974, 6.41], [5.766, 0.5, 6.999], [5.548, 5.892, 14.269], [10.42, 6.156, 12.814], [5.43, 6.338, 5.874], [4.28, 2.982, 5.595], [5.688, 2.673, 11.246], [6.027, 9.98, 8.249], [9.657, 0.68, 7.929], [2.545, 6.588, 12.719], [5.428, 6.012, 7.489], [2.886, 7.628, 7.725], [1.308, 4.886, 8.012], [6.468, 5.178, 13.14], [1.29, 6.183, 10.385], [9.919, 5.189, 6.218], [6.729, 0.175, 9.519], [8.402, 9.588, 16.365], [6.574, 5.019, 8.126], [10.076, 2.051, 8.724], [5.82, 3.424, 5.802], [1.541, 3.034, 10.067], [6.864, 10.056, 11.017], [3.919, 1.721, 13.095], [9.586, 10.25, 15.368], [6.456, 7.503, 5.444], [3.612, 1.488, 10.341], [9.914, 4.568, 9.694], [7.07, 8.876, 7.659], [0.618, 8.248, 11.706], [5.348, 4.14, 10.666], [6.493, 4.73, 9.685], [1.174, 6.697, 11.94], [4.616, 1.505, 11.662], [9.672, 0.563, 10.777], [3.097, 2.569, 7.835], [2.08, 8.963, 5.639], [1.762, 10.338, 6.469], [2.645, 7.499, 6.12], [8.332, 1.097, 7.119], [2.472, 10.2, 7.913], [7.482, 9.965, 5.299], [10.321, 6.966, 8.169], [2.535, 8.876, 10.127], [4.007, 6.961, 5.431], [0.454, 5.719, 9.114], [2.776, 9.648, 12.585], [2.395, 1.121, 5.715], [9.477, 10.304, 9.294], [3.949, 4.049, 9.852], [0.201, 0.15, 6.799], [9.241, 6.435, 7.047], [7.943, 5.784, 7.739], [10.428, 3.04, 9.919], [3.154, 8.936, 8.647], [0.677, 0.186, 11.217], [3.02, 2.758, 9.465], [5.884, 4.93, 5.146], [5.493, 3.65, 20.625], [5.496, 7.151, 20.618], [8.021, 0.157, 20.819], [7.643, 2.72, 15.142], [8.018, 7.155, 20.816], [4.237, 0.15, 22.202], [7.972, -0.052, 18.307], [9.486, 3.653, 22.214], [2.767, 7.148, 20.809], [1.581, 8.976, 18.865], [7.459, 3.264, 17.158], [0.246, 0.164, 20.621], [6.693, 1.587, 19.033], [1.057, 7.439, 16.814], [4.238, 3.649, 22.208], [6.556, 8.991, 15.72], [0.041, 7.292, 18.515], [5.527, 1.903, 22.582], [9.2, 3.985, 15.603], [0.242, 3.651, 20.631], [9.487, 7.154, 22.203], [5.541, 7.275, 18.567], [9.428, 3.723, 17.598], [3.087, 1.896, 22.637], [9.55, 9.153, 18.63], [0.778, 3.529, 16.968], [0.278, 8.905, 22.565], [1.661, 1.807, 18.965], [1.655, 8.901, 21.098], [0.245, 7.15, 20.621], [2.771, 0.154, 20.812], [3.088, 8.899, 22.623], [3.745, 6.748, 17.754], [0.544, 0.288, 18.364], [5.95, 3.554, 18.443], [6.224, 0.007, 17.132], [8.337, 5.409, 22.636], [9.49, 0.155, 22.206], [5.498, 0.161, 20.623], [1.651, 1.901, 21.111], [9.821, 9.176, 14.183], [5.526, 8.902, 22.57], [9.498, 5.692, 17.93], [6.903, 5.403, 21.108], [4.836, 0.406, 18.507], [8.018, 3.654, 20.828], [7.043, 3.753, 13.59], [3.088, 5.404, 22.634], [2.843, 8.518, 17.131], [6.905, 8.905, 21.106], [0.376, 0.002, 16.346], [6.123, 7.315, 16.638], [4.24, 0.961, 14.949], [4.262, 2.328, 18.462], [4.236, 7.148, 22.198], [1.65, 5.398, 21.11], [8.34, 8.904, 22.634], [4.331, 5.958, 15.87], [0.277, 5.406, 22.582], [6.903, 1.905, 21.113], [1.562, 5.503, 19.001], [3.44, 0.105, 16.735], [6.846, 8.862, 19.037], [5.18, 9.855, 14.529], [6.529, 5.448, 19.018], [4.775, 4.479, 17.204], [5.706, 2.074, 15.425], [9.362, 1.48, 18.228], [8.339, 1.903, 22.642], [5.526, 5.402, 22.574], [0.279, 1.9, 22.585], [2.767, 3.65, 20.825], [4.27, 8.974, 18.589], [3.588, 7.791, 15.374], [7.683, 6.095, 12.637], [6.809, 8.481, 11.256], [2.546, 3.882, 18.03], [8.717, 7.942, 12.661], [0.583, 5.61, 15.148], [7.203, 8.3, 14.031], [4.548, 8.046, 12.801], [8.812, 1.128, 14.896], [2.711, 4.867, 15.712]]}, "run_times": ["melt and quench of 2 cells with the learned potential PET-MAD, 64 runs (155 atoms): 1,849 to 4,348 s each on 4 vCPUs (AMD EPYC, Intel Xeon).", "r²SCAN relaxation, 128 runs (155 atoms): 403 to 8,822 s each on 16 vCPUs (AMD EPYC, Intel Xeon).", "HSE06 single point, 4 runs (155 atoms): 722 to 1,228 s each on 16 vCPUs (AMD EPYC, Intel Xeon)."]}